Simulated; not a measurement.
{"formula": "C4H7N3O6", "space_group": "P2_1/c", "property": "orbital make-up of the electronic states", "method": {"name": "r²SCAN+rVV10, with Löwdin's projections of the states", "program": "our DFT code", "known_error": "In our tests on 61 crystals, our DFT code and VASP agreed within 0.05 eV on a centre and 1 point on a share nine times in ten, but another choice of orbitals often changes a share by 10 to 60% of itself, and typically moves a centre by 0.1 eV, or by 0.3 for an early metal's d and 0.7 for a metal's p."}, "notes": ["Our DFT code projects the states on free atoms' orbitals, made orthogonal by Löwdin's method, and our own script averages over energy, so counts and shares are approximate.", "A shell's centre is the mean energy of the middle 80% of its filled states, over all its element's atoms, and its marks are the means around their 10% and 90% points. Its count includes its share of the bonds, so a formally empty shell has one too.", "Energies are from the valence-band top, and states are counted down to −12 eV. A shell may have gaps between its marks, so its centre is a mean and needn't be a level. Weight in a distant band can pull a mark far out, and the centre too.", "The shares of the highest filled and the lowest empty state are means over any states that are degenerate with them. Those within 0.3 eV can differ, since a flatter band nearby can outweigh that state.", "The rest of the states lies in shells that aren't named, such as most elements' outer s, or in no orbital, as between the atoms.", "The remaining notes are on the crystal's structure and ground state.", "In a crystal of molecules, the gap in r²SCAN+rVV10 was typically 35 to 45% narrower than by G₀W₀ in our tests."], "caution": "Some of these results are doubtful; see the notes after them.", "structure": {"cell": {"a": 12.919, "b": 6.512, "c": 9.505, "beta": 107.88}, "sites": [["C", "4e", 0.0593, 0.2293, 0.08], ["C", "4e", 0.2084, 0.0011, 0.1173], ["C", "4e", 0.304, 0.0196, 0.2578], ["C", "4e", 0.3303, 0.2344, 0.3147], ["H", "4e", -0.0005, 0.2311, 0.7517], ["H", "4e", 0.0464, 0.5593, 0.8961], ["H", "4e", 0.1968, 0.6569, 0.579], ["H", "4e", 0.2214, 0.0994, 0.032], ["H", "4e", 0.2582, 0.1988, 0.8331], ["H", "4e", 0.352, 0.1753, 0.7314], ["H", "4e", 0.3972, 0.2368, 0.4174], ["O", "4e", 0.0723, 0.2099, 0.4642], ["O", "4e", 0.1153, 0.0666, 0.1565], ["O", "4e", 0.2525, 0.7033, 0.3329], ["O", "4e", 0.2852, 0.5502, 0.9939], ["O", "4e", 0.4123, 0.5604, 0.6084], ["O", "4e", 0.4717, 0.6515, 0.839], ["N", "4e", -0.0108, 0.1955, 0.6444], ["N", "4e", 0.2793, 0.622, 0.8737], ["N", "4e", 0.4049, 0.5755, 0.7321]], "relaxed_in": "r²SCAN+rVV10", "starting_structure": "a measured one from the Crystallography Open Database"}, "values": {"filled_shells": {"C 2p": {"electrons_per_atom": 2.5, "centre_eV": -4.79, "lower_mark_eV": -9.4, "upper_mark_eV": -1.9}, "H 1s": {"electrons_per_atom": 0.6, "centre_eV": -5.14, "lower_mark_eV": -10.2, "upper_mark_eV": -2.2}, "O 2p": {"electrons_per_atom": 4.4, "centre_eV": -3.01, "lower_mark_eV": -7.6, "upper_mark_eV": -0.6}, "N 2p": {"electrons_per_atom": 2.8, "centre_eV": -6.1, "lower_mark_eV": -9.7, "upper_mark_eV": -0.3}}, "shares_within_0.3_eV_of_the_valence_band_top_percent": {"N 2p": 55, "O 2p": 39, "C 2p": 2, "H 1s": 1, "the rest": 2}, "shares_within_0.3_eV_of_the_conduction_band_bottom_percent": {"O 2p": 56, "N 2p": 38, "C 2p": 2, "the rest": 4}, "shares_of_the_highest_filled_state_percent": {"N 2p": 64, "O 2p": 31, "C 2p": 3, "H 1s": 1, "the rest": 2}, "shares_of_the_lowest_empty_state_percent": {"O 2p": 56, "N 2p": 37, "C 2p": 1, "the rest": 5}}, "ground_state": {"method": "r²SCAN+rVV10", "program": "our DFT code", "energy_above_hull_meV_per_atom": 477, "magnetic_order": "none"}, "notes_on_the_results": {"notes": ["What a shell has below the lowest energy that is counted, as in the 2s bands of N, O and F, is left out, so its count can be short. That limit may run through a band here, so the marks and centres of H 1s may depend on it.", "The remaining notes are on the crystal's structure and ground state.", "Its volume ends 5% smaller than in the measured structure from which it began. The calculation leaves out thermal and zero-point expansion."]}, "run_times": {"this_property": ["Our DFT code, r²SCAN+rVV10 single point with density of states (80 atoms, 36 k-points, 270-point k-mesh for the density of states): 2.9 min on 16 vCPUs (Intel Xeon)."]}}